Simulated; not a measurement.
{"formula": "AgSnTeO6", "space_group": "C2/c", "property": "refractive index and optical absorption", "method": {"name": "r²SCAN by independent particles, moved to HSE06's gap, without excitons, local fields, phonons or spin–orbit coupling", "program": "dft", "known_error": "We have no test on magnets, and in our tests on 54 other crystals with direct gaps over 1.2 eV, it missed the refractive index measured below the gap by 3% on average."}, "notes": ["The onsets share the error of HSE06's gap. We have no test on such magnets, and in our tests on 44 magnetic insulators of 3d metals HSE06 missed the measured gap by 0.7 eV on average.", "Coordinates of k are in the reciprocal axes of the conventional cell.", "The remaining notes are on the crystal's structure and ground state.", "r²SCAN can choose the wrong magnetic order, or give one to a crystal that really has none."], "caution": "Some of these results are doubtful; see the notes after them.", "structure": {"cell": {"a": 5.2, "b": 9.409, "c": 9.543, "beta": 91.58}, "sites": [["Ag", "4a", 0, 0, 0], ["Sn", "4e", 0, 0.3049, 0.25], ["Te", "4e", 0, 0.6352, 0.25], ["O", "8f", 0.1466, 0.4796, 0.36], ["O", "8f", 0.1772, 0.2248, 0.8605], ["O", "8f", 0.1978, 0.149, 0.3668]], "relaxed_in": "r²SCAN", "starting_structure": "a calculated one from the Alexandria database"}, "values": {"refractive_index_at_long_wavelengths": 2.34, "electronic_permittivity": 5.46, "refractive_index_at_589_nm": 3.41, "refractive_index_at_589_nm_by_polarisation": {"along b": 2.44, "at 43° from a": 2.71, "at 44° from c": 4.82}, "birefringence_at_long_wavelengths": 0.498, "birefringence_at_589_nm": 2.378, "abbe_number": null, "onset_of_direct_absorption_at_1_per_μm_eV": 1.98, "onset_above_band_gap_eV": 0.09, "onset_of_direct_absorption_at_10_per_μm_eV": 2.01, "direct_absorption_at_589_nm_per_μm": 26, "efficiency_of_an_ideal_solar_cell_0.5_μm_thick_by_direct_absorption_percent": 21.9}, "ground_state": {"method": "r²SCAN", "program": "dft", "energy_above_hull_meV_per_atom": 40, "magnetic_order": "antiferromagnetic"}, "notes_on_the_results": {"notes": ["Every transition is moved up by 1.29 eV, which makes the least direct gap 1.98 eV, as in HSE06. The band gap in HSE06 is 1.89 eV, and without phonons nothing is absorbed between the two.", "The transition across r²SCAN's least direct gap, at a point near k = (0.32, 0.65, −0.38), is weak: its Kane energy 2|p|²/m is 0.09 eV, as a mean over polarisations. No transition at that point up to 3.0 eV higher has a mean Kane energy of 1 eV. But absorption is strong just above that gap, so the transition across the least direct gap doesn't describe the edge.", "The polarisations' onsets lie close together: their spread, from where one reaches 1 per μm to where all do, is 0.05 eV.", "Up to 9 eV, the mean ε₂, smoothed, has peaks of 7.6 at 2.2 eV, 4.9 at 2.8 eV, 2.5 at 3.9 eV and 1.7 at 5.6 eV.", "Light of 589 nm lies above the direct gap, so the index there is the real part of a complex one, which we haven't tested and which can change fast with the wavelength. The mean index doesn't rise from 656 nm to 486, where it is 3.04 and 2.31, so it has no Abbe number.", "Sunlight (AM1.5G) offers 17.2 mA/cm² above the band gap of 1.89 eV, of which a film 500 nm thick on a mirror, with no reflection at its front, absorbs 15.0 by direct transitions. With only the radiative loss of a perfect absorber with that gap, a film's efficiency would be 21.9%. That is as uncertain as the absorption near the edge.", "The shift exceeds the gap that it corrects, so the strength of the absorption near the edge is uncertain. Where that absorption is strong, the index is uncertain too, even at long wavelengths. In a magnet one shift for all transitions is crude, and those within an ion's own shell, which colour many such crystals, are missing. If p, d or f levels of Te form a band edge, spin–orbit coupling mixes them, which can brighten a weak or forbidden transition, though not one that parity forbids.", "The remaining notes are on the crystal's structure and ground state.", "The crystal's relaxation began in space group P-31c with 18 atoms in the primitive cell, and didn't keep that symmetry.", "Against the structure on which the magnetic orders were first compared, the lowest one's relaxation strains the crystal by up to 2.6% and shifts atoms by up to 0.35 Å.", "Without a U, the gap in r²SCAN of a compound with moments on an open d shell can be several times too narrow."]}, "run_times": {"this_property": ["HSE06 single point with band energies (18 atoms, 32 k-points, bands at 7 k-points, spin-polarised): 2.2 min on 16 vCPUs (AMD EPYC).", "r²SCAN single point with independent-particle optics, 2 runs (18 atoms, 160 k-points, spin-polarised): 73 s (1 k-point for the optics, 24 empty bands) and 48 min (52 empty bands) on 16 vCPUs (AMD EPYC).", "Together these used 14 vCPU-hours."]}}